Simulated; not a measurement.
{"formula": "LaYIrGe2", "space_group": "C2/m", "property": "electric field gradients and quadrupole couplings", "method": {"name": "r²SCAN", "program": "dft", "known_error": "These runs use's own PAW data, which differ from the ground state's."}, "notes": ["The gradients are for atoms at rest. Vzz is the tensor's principal value of largest size. A coupling is the size of eQVzz/h, for the isotope's tabulated quadrupole moment Q (Stone, IAEA, INDC(NDS)-0833, 2021). A site's number counts its element's sites in the structure's order.", "Spin–orbit coupling is left out, which can move the gradients at and beside Ir. In our tests it moved some heavy elements' by next to nothing, and Bi's in Bi₂Se₃ by over half."], "caution": "Some of these results are doubtful; see the notes after them.", "values": {"sites": {"La": {"Vzz_1e21_V_per_m2": -11.3, "asymmetry": 0.27, "isotope": "139La", "quadrupole_coupling_size_MHz": 56.2, "highest_NQR_line_MHz": 12.0}, "Y": {"Vzz_1e21_V_per_m2": 3.72, "asymmetry": 0.85}, "Ir": {"Vzz_1e21_V_per_m2": 39.9, "asymmetry": 0.08, "Vzz_axis": "at 88° to its shortest bond (to Ge)", "isotope": "191Ir", "quadrupole_coupling_size_MHz": 786, "highest_NQR_line_MHz": 394}, "Ge1": {"Vzz_1e21_V_per_m2": 9.26, "asymmetry": 0.39, "isotope": "73Ge", "quadrupole_coupling_size_MHz": 43.9, "highest_NQR_line_MHz": 7.22}, "Ge2": {"Vzz_1e21_V_per_m2": -5.8, "asymmetry": 0.91, "isotope": "73Ge", "quadrupole_coupling_size_MHz": 27.5, "highest_NQR_line_MHz": 4.26}}}, "structure": {"cell": {"a": 10.981, "b": 4.239, "c": 11.094, "beta": 116.69}, "sites": [["La", "4i", 0.2062, 0, 0.1494], ["Y", "4i", 0.4105, 0, 0.6087], ["Ir", "4i", 0.0552, 0, 0.8018], ["Ge", "4i", 0.1165, 0, 0.6076], ["Ge", "4i", 0.4574, 0, 0.0875]], "relaxed_in": "r²SCAN", "starting_structure": "a calculated one from the Open Quantum Materials Database"}, "ground_state": {"method": "r²SCAN", "program": "dft", "energy_above_hull_meV_per_atom": 21, "magnetic_order": "none"}, "notes_on_the_results": {"notes": ["By Löwdin's projections in the DFT code, Ir's d orbitals hold 8.12 electrons, and dxy + dx²−y² − (dxz + dyz)/2 − dz² is −0.14, with z along the axis of Vzz. These counts move charge from anions to cations, so they compare only between sites with like neighbours, and to about 0.03 electron. A positive imbalance makes Vzz more positive, but uneven p orbitals, which aren't counted, often outweigh it.", "The gradient at Ir is less sure than the known error says.", "At La, Y, Ge1 and Ge2, a coarser mesh of k-points may change the gradient by up to a quarter, or by 0.04 × 10²¹ V/m² where it is small.", "Where the asymmetry is near 1, Vzz's sign and axis say little."]}, "run_times": {"this_property": ["r²SCAN single point with electric field gradients (10 atoms, 1,800 k-points): 51 s on 16 vCPUs (Intel Xeon).", "r²SCAN single point with electric field gradients on a coarser k-mesh as a check (10 atoms, 960 k-points): 2.5 min on 4 vCPUs (Intel Xeon).", "r²SCAN single point (10 atoms, 450 k-points): 24 s on 16 vCPUs (AMD EPYC).", "Together these used 30 vCPU-minutes."]}}